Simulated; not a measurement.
{"material": "amorphous In₄₂Sn₂₇Ge₁₈Zr₁₃ oxide", "nominal_atomic_percent": {"Ge": 6.45, "In": 15.05, "O": 64.16, "Sn": 9.68, "Zr": 4.66}, "how_its_cells_were_made": "The learned potential PET-MAD-S 1.6 cooled 6 melts of about 101 atoms (starting temperature 3500 to 4000 K) at 77 to 87 K/ps, with its pressure corrected to DFT's, to 45% of their starting temperature, and then to 300 K in a few ps. VASP, in r²SCAN+rVV10 without spin, then relaxed each glass's atoms and volume at 0 K. Springs kept the hot anions from pairing. So fast a quench leaves more disorder than a real glass has, and the composition may really crystallise or unmix.", "cell": "Number 6 of 6. One cell's values scatter about the glass's.", "atoms_in_the_cell": {"Ge": 7, "In": 16, "O": 66, "Sn": 10, "Zr": 4}, "structure": {"method": "A learned potential's quench, last relaxed in r²SCAN+rVV10 by our DFT code.", "cubic_cell_side_angstrom": 10.977, "positions_angstrom": {"Ge": [[1.5, 0.55, 5.3], [10.26, 8.06, 2.8], [10.54, 5.16, 6.75], [7.15, 9.93, 0.55], [2.62, 0.88, 9.67], [5.57, 4.05, 0.79], [3.46, 3.26, 5.67]], "In": [[6.85, 2.3, 6.46], [9.8, 10.7, 10.23], [4.82, 4.79, 8.42], [2.3, 6.4, 6.88], [5.51, 1.6, 9.95], [6.2, 7.69, 2.65], [8.23, 3.48, 9.74], [4.08, 10.84, 6.87], [7.33, 6.62, 10.66], [1.41, 8.83, 0.21], [0.31, 0.01, 2.52], [10.81, 1.94, 7.8], [5.79, 10.78, 4.13], [10.47, 6.47, 9.73], [3.07, 2.32, 2.58], [6.16, 4.19, 3.91]], "O": [[7.96, 9.74, 9.88], [6.94, 7.41, 6.74], [9.67, 1.26, 3.23], [6.77, 1.54, 3.48], [10.72, 8.43, 6.6], [2.66, 5.63, 2.06], [4.53, 3.64, 10.38], [3.46, 1.0, 0.24], [10.81, 8.7, 9.71], [4.06, 9.37, 5.18], [10.86, 1.06, 5.83], [4.04, 0.5, 2.96], [2.93, 1.58, 5.82], [6.58, 8.75, 4.5], [9.16, 6.12, 6.06], [10.44, 10.95, 8.29], [8.52, 7.13, 8.82], [8.16, 9.73, 6.95], [1.89, 10.3, 9.55], [3.04, 6.95, 4.79], [5.11, 2.96, 5.17], [1.46, 2.14, 9.26], [0.93, 7.47, 3.22], [9.76, 2.12, 9.64], [4.41, 6.73, 7.23], [3.55, 8.74, 10.85], [0.11, 3.49, 6.37], [9.01, 5.4, 0.05], [2.14, 9.83, 1.92], [0.81, 5.8, 5.53], [4.22, 8.42, 2.55], [6.94, 2.18, 8.58], [8.36, 0.22, 0.9], [5.89, 0.5, 6.1], [1.93, 3.21, 1.1], [8.51, 2.98, 5.45], [3.52, 6.01, 9.64], [6.14, 10.03, 2.09], [9.47, 8.99, 4.02], [5.08, 9.36, 7.94], [2.3, 8.12, 8.06], [1.25, 10.04, 4.34], [0.52, 4.51, 10.39], [1.95, 10.61, 6.82], [3.97, 1.16, 8.56], [10.52, 9.21, 1.51], [3.21, 4.26, 7.08], [6.32, 4.47, 6.79], [9.66, 3.03, 1.15], [1.29, 1.59, 3.72], [9.28, 4.47, 8.06], [5.97, 7.71, 9.59], [6.78, 5.02, 9.32], [6.08, 5.69, 1.13], [0.29, 0.67, 0.52], [9.22, 6.68, 2.61], [7.87, 3.95, 2.78], [5.68, 10.66, 10.75], [0.54, 5.92, 8.01], [2.73, 3.87, 4.21], [5.83, 6.22, 4.16], [1.02, 6.79, 0.21], [4.87, 3.5, 2.29], [10.85, 4.32, 3.4], [7.45, 8.21, 1.05], [6.85, 2.79, 0.4]], "Sn": [[1.66, 5.56, 3.75], [2.64, 8.7, 3.73], [9.46, 4.84, 1.97], [4.04, 7.96, 9.09], [5.2, 7.6, 5.56], [0.73, 9.44, 7.98], [10.29, 2.62, 4.61], [0.32, 2.62, 0.01], [7.73, 5.67, 7.51], [7.06, 8.86, 8.32]], "Zr": [[8.06, 1.85, 2.14], [8.95, 8.34, 5.83], [2.28, 5.2, 0.19], [4.18, 10.21, 1.29]]}}, "density": {"method": "The volume that VASP's r²SCAN+rVV10 gave after the learned potential's quench.", "known_error": "It was 4% from the measured density (root mean square) in 45 oxide glasses and dense films.", "g_per_cm3": 6.22}, "thermal_conductivity": {"method": "Calculated by the harmonic theory of Allen and Feldman, in r²SCAN+rVV10 without spin, by our plane-wave PAW DFT code. That relaxed the cell's atoms again at its volume, to 0.003 eV/Å, and found its force constants by perturbation theory, at 500 eV and Γ. They were interpolated to 4×4×4 wavevectors, with the long-ranged forces of the Born charges. A mode's diffusivity sums its couplings to the others by the heat flux, and we gave that sum's delta function a Gaussian's standard deviation of 1 meV, which is four spacings of the lower half of the modes. The modes have Bose–Einstein statistics, and the structure is frozen at every temperature. Anharmonicity, the long free paths of sound waves, any electrons' heat and a film's interfaces are left out.", "known_error": "It usually reads low, and it failed its check on films. For about 55 bulk oxide glasses at room temperature, it gave a median 0.8 of the measured value, and 0.65 to 1.1 for eight in ten. About a quarter of those were measured as diffusivities, which we multiplied by our own heat capacities. For 19 oxide and nitride films the median was 0.8 too, but that range was 0.5 to 1.6, and it predicted the changes between one laboratory's films no better than assuming none. In–Zn and In–Ga–Zn oxides read 0.45 to 0.75, and no oxide of Hf or Zr could be checked. Other temperatures are nearly unchecked, and the cold values can be much lower still, as Si₃N₄'s was at 100 K.", "at_300_k_w_per_m_k": 0.763, "along_x_y_and_z_at_300_k_w_per_m_k": [0.763, 0.729, 0.797], "by_temperature_w_per_m_k": {"100 K": 0.419, "150 K": 0.556, "200 K": 0.65, "250 K": 0.716, "300 K": 0.763, "400 K": 0.82, "500 K": 0.852, "600 K": 0.871}}, "dielectric_response": {"method": "Perturbation theory in r²SCAN+rVV10 by our DFT code, on a shifted 2×2×2 mesh, with the ions' part from the harmonic modes at Γ. One soft mode can dominate that part in a cell.", "known_error": "These weren't themselves checked against measurements. In 356 oxide cells both constants were a median 2% above those of a method in VASP, whose static constant erred by about 25% against measured oxides. That one was 1.6 to 1.8 times too high for five of nine films with much La or Zr, and only 0.4 to 0.6 of the four highest measured constants, those of Nb₂O₅, SrTa₂O₆, LaLuO₃ and a bismuth borate.", "electronic_dielectric_constant": 4.11, "static_dielectric_constant": 16.2, "mean_born_charges_e": {"Ge": 3.54, "In": 3.39, "O": -2.1, "Sn": 4.07, "Zr": 4.7}}, "run_times": ["r²SCAN+rVV10 relaxation, perturbation theory with a field and Allen–Feldman sums in our DFT code (103 atoms): 711 s on 16 vCPUs (AMD EPYC)."]}